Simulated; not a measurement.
{"series": "Mo((CH3)3CN)(N(CH3)2)*, on the clean faces of conductors", "what_changes": "the face", "about": "These values are gathered from the members' own records, and the series may have further members that aren't given here. A pair of members is compared in the methods that have both. The methods disagree on it if two put it in opposite orders, each by more than any stated margin, and it's otherwise too close to tell if one is within that margin. Signs are counted likewise. A percentage is null where the mean size is within the margin. Agreement between methods doesn't show that they're right.", "quantities": [{"quantity": "the energy of Mo(solid) + 6 CH4(g) + 2 NH3(g) → Mo((CH3)3CN)(N(CH3)2)* + 7.5 H2(g), in eV", "methods_and_checks": ["Plane-wave PAW DFT. rev-vdW-DF2 made the structures and vibrations, from starts that learned potentials proposed, and r²SCAN+rVV10, optB88-vdW and RPBE are single points on those structures. optB88-vdW is close kin to rev-vdW-DF2, so their agreement shows little, and RPBE has no dispersion, so it binds large fragments too weakly. A star marks what is adsorbed. Each fragment is alone in its cell on a clean face, where a film that grows is crowded and rough. Energies are electronic, with no zero-point energy unless they say so. Against 9 binding energies of H, O and small molecules on Ru, Rh and Ir, derived from measurements, the mean absolute error was 0.33 eV (29% of the mean size) in rev-vdW-DF2, 0.49 (43%) in r²SCAN+rVV10, 0.33 (29%) in optB88-vdW and 0.29 (25%) in RPBE. In rev-vdW-DF2, all of them were too strong. RPBE's error is mostly that of NH₃ and two alkanes, which it binds too weakly or not at all. In rev-vdW-DF2, 7 differences between them of over 0.2 eV (0.61 on average) were 25% off, and 100% had the right sign. So rev-vdW-DF2 missed our pass mark (0.2 eV and 25%, with differences under 50% off and 85% right in sign). Trends between faces are barely tested. No measured case had a halogen, a precursor or a large ligand, or was on Mo or a compound. In all 26 whole reactions that were checked against tabulated enthalpies (of metal halides, carbonyls and RuO₄), all four methods put the way from the gaseous precursor to the film too far uphill, by a mean 1.6 to 1.9 eV a molecule (47% to 57% of the mean size). Their spread doesn't show this error, and how it's shared among the steps is unknown."], "members": [{"member": "Mo(110)", "rev-vdW-DF2": 2.55, "r²SCAN+rVV10": 2.91, "optB88-vdW": 2.34, "RPBE": 5.71}, {"member": "Mo(111)", "rev-vdW-DF2": 1.46, "r²SCAN+rVV10": 1.73, "optB88-vdW": 1.31, "RPBE": 4.43}, {"member": "Mo(321)", "note": "It has a ligand that touches its Mo only by another atom than the usual N, which is 3.60 Å away.", "rev-vdW-DF2": 1.64, "r²SCAN+rVV10": 1.9, "optB88-vdW": 1.52, "RPBE": 4.71}, {"member": "Mo₃Si(110)", "rev-vdW-DF2": 3.22, "r²SCAN+rVV10": 3.82, "optB88-vdW": 3.02, "RPBE": 5.93}, {"member": "Mo₅Si₃(110)", "note": "It has a ligand that touches its Mo only by another atom than the usual N, which is 3.25 Å away.", "rev-vdW-DF2": 3.27, "r²SCAN+rVV10": 3.76, "optB88-vdW": 3.12, "RPBE": 6.56}, {"member": "hexagonal MoSi₂(10-11)", "rev-vdW-DF2": 3.52, "r²SCAN+rVV10": 3.81, "optB88-vdW": 3.36, "RPBE": 6.62}, {"member": "tetragonal MoSi₂(110)", "rev-vdW-DF2": 3.19, "r²SCAN+rVV10": 3.8, "optB88-vdW": 2.95, "RPBE": 6.04}, {"member": "tetragonal MoSi₂(112)", "rev-vdW-DF2": 2.64, "r²SCAN+rVV10": 2.99, "optB88-vdW": 2.46, "RPBE": 5.19}, {"member": "β-Mo₂N(001)", "note": "It had the program's warning on its electronic state: density in vacuum.", "rev-vdW-DF2": 2.72, "r²SCAN+rVV10": 3.13, "optB88-vdW": 2.46, "RPBE": 5.88}], "agreement": {"margin": 0.05, "all methods but RPBE": {"on_each_member's_sign": {"agree": 9, "disagree": 0}, "on_each_pair's_order": {"agree": 29, "disagree": 1, "too_close_to_tell": 6}}, "all methods": {"on_each_member's_sign": {"agree": 9, "disagree": 0}, "on_each_pair's_order": {"agree": 27, "disagree": 3, "too_close_to_tell": 6}}, "r²SCAN+rVV10 against rev-vdW-DF2": {"on_each_member's_sign": {"agree": 9, "disagree": 0}, "on_each_pair's_order": {"agree": 30, "disagree": 0, "too_close_to_tell": 6}, "mean_difference": 0.404, "mean_absolute_difference_as_percent_of_the_mean_size": 15.0, "mean_absolute_difference_in_changes_between_members_as_percent_of_their_mean_size": 19.0}, "optB88-vdW against rev-vdW-DF2": {"on_each_member's_sign": {"agree": 9, "disagree": 0}, "on_each_pair's_order": {"agree": 33, "disagree": 0, "too_close_to_tell": 3}, "mean_difference": -0.186, "mean_absolute_difference_as_percent_of_the_mean_size": 6.9, "mean_absolute_difference_in_changes_between_members_as_percent_of_their_mean_size": 6.6}, "RPBE against rev-vdW-DF2": {"on_each_member's_sign": {"agree": 9, "disagree": 0}, "on_each_pair's_order": {"agree": 32, "disagree": 1, "too_close_to_tell": 3}, "mean_difference": 2.98, "mean_absolute_difference_as_percent_of_the_mean_size": 110.9, "mean_absolute_difference_in_changes_between_members_as_percent_of_their_mean_size": 33.7}}}]}